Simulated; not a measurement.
{"formula": "MoO(PO4)", "space_group": "P4/n", "property": "relaxed structure and formation energy", "method": {"name": "r²SCAN+U+rVV10 (U = 2.7 eV on Mo)", "program": "dft", "known_error": "On oxides and halides with a U in our tests, it missed measured formation enthalpies by 0.03 eV per atom and volumes by 2% on average."}, "notes": ["A learned potential took the relaxation's first steps, and DFT finished it. No distortion of lower symmetry was looked for, except any that an order of spins or orbitals brings, so the crystal may be unstable against one.", "The hull is built from a list of measured and predicted phases of these elements, in the same method. Most of those were relaxed by a learned potential and then loosely by DFT, which in a few left the potential's cell as it was.", "The energies of the metals with a U, and of O₂, F₂ and Cl₂, each have a shift that is fitted to measured formation enthalpies.", "A label such as O1 counts that element's sites, in the structure's order.", "The formation energy is relative to Mo's fitted energy, black P (measured enthalpies start from red P or else from white P, which lies higher) and O₂'s fitted energy.", "r²SCAN+U+rVV10 can choose the wrong magnetic order, or give one to a crystal that really has none.", "A U can give moments to a compound with one d electron that really has none, as it does the metal SrVO₃, and VO₂, whose ions really pair."], "caution": "Some of these results are doubtful; see the notes after them.", "structure": {"origin_choice": 2, "cell": {"a": 6.181, "c": 4.16}, "sites": [["Mo", "2c", 0.25, 0.25, 0.3081], ["P", "2a", 0.25, 0.75, 0], ["O", "2c", 0.25, 0.25, 0.713], ["O", "8g", 0.0578, 0.6863, 0.7879]], "relaxed_in": "r²SCAN+U+rVV10 (U = 2.7 eV on Mo)", "before_relaxation": {"source": "a calculated one from the Materials Project", "space_group": "P4/n", "origin_choice": 2, "cell": {"a": 6.206, "c": 4.214}, "sites": [["Mo", "2c", 0.25, 0.25, 0.3054], ["P", "2a", 0.25, 0.75, 0], ["O", "2c", 0.25, 0.25, 0.7031], ["O", "8g", 0.0571, 0.6941, 0.7906]]}}, "values": {"formation_energy_eV_per_atom": -2.239, "energy_above_hull_meV_per_atom": 0, "band_gap_eV": 2.05, "gap_is_direct": false, "least_direct_gap_eV": 2.24, "density_g_per_cm3": 4.32, "volume_Å3_per_atom": 11.35, "magnetic_order": "ferromagnetic", "kind_of_order_is_decided_in_this_method": false, "net_moment_μB_per_formula_unit": 1.0, "dimensions_of_bonding": 3, "is_polar": false, "nearest_neighbours_Å": {"P–O": 1.53, "Mo–O": 1.68}, "neighbours": {"Mo": "5 O (1 at 1.68 and 4 at 1.98 Å) [MoO₅ square pyramid; 1 more O at 2.48 Å]", "P": "4 O at 1.53 Å", "O1": "1 Mo at 1.68 Å", "O2": "1 P at 1.53 Å and 1 Mo at 1.98 Å (P–O–Mo 144°)"}, "lowest_mixture_of_other_formulas": [{"formula": "Mo2(PO4)3", "space_group": "P2_1/c", "share_of_atoms": 0.809, "formation_energy_eV_per_atom": -2.266, "structure_is_from": "the Materials Project"}, {"formula": "MoO3", "space_group": "P2_1/c", "share_of_atoms": 0.191, "formation_energy_eV_per_atom": -1.884}], "energy_above_that_mixture_meV_per_atom": -46}, "measured": ["The measured magnetic order is antiferromagnetic, in a Néel pattern in layers that stack ferromagnetically, at 5 K, by neutron diffraction, on a single crystal (Yang et al., arXiv:1705.06433, 2017).", "The measured Néel temperature is 16.2 K, by neutron diffraction, on a single crystal (Yang et al., arXiv:1705.06433, 2017).", "The measured direction of the moments is along c, at 5 K, by neutron diffraction, on a single crystal (Yang et al., arXiv:1705.06433, 2017).", "The measured Weiss temperature is −6 ± 1 K, along c, from the magnetic susceptibility, on a single crystal (Yang et al., arXiv:1705.06433, 2017).", "The measured Weiss temperature is −4 ± 1 K, in the basal plane, from the magnetic susceptibility, on a single crystal (Yang et al., arXiv:1705.06433, 2017).", "A real order can be non-collinear, or repeat over a longer distance than any of the few arrangements that are calculated.", "Measured: density 4.06 g/cm³ (single crystal, directly measured density).", "Measured: density 4.19 g/cm³ (single crystal, X-ray density, X-ray diffraction).", "Measured on MoPO5 (Cc): volume 12.23 Å³/atom (300 K, diffraction)."], "notes_on_the_results": {"notes": ["One compound that might be among its lowest competing phases, Mo₂O(PO₄)(P₂O₇) (from the Materials Project, space group Pbcm, with 68 atoms in its primitive cell), went uncalculated, so the energy above the hull may be too low.", "The strongest bonds, judged by their lengths, form layers, but the longer bonds between those add up to enough for the network to count as three-dimensional. They wouldn't if all were about 0.1 Å longer, so calling it three-dimensional says little about how firmly the layers hold.", "The MoO₃ in the mixture lies 26 meV per atom below a measured form, which is in space group Pnma (COD 9014987).", "Another structure of this formula, one from the Materials Project in space group Cc, lies 13 meV per atom above the crystal.", "The relaxed crystal is itself among the listed phases, one from the Materials Project, and the Materials Project or the COD lists a sample in its space group.", "The magnetic order is undecided, since the lowest states are too close to rank with confidence.", "The gap depends on the order: in r²SCAN+U+rVV10 and on the same k-points, another state, with opposed spins and no net moment, has a gap that is 0.25 eV wider.", "Occupations of the d shells' natural orbitals, out of 1 for each spin, with U = 2.7 eV on Mo: Mo, majority 0.97, 0.39, 0.37 × 2, 0.32 and minority 0.36, 0.32 × 2, 0.31, 0.17.", "The electrons with a U may settle in several states, and this is the lowest that a search found in this cell.", "The band gap is indirect, from a point near k = (0.13, 0.13, 0.5) to a point near k = (0.5, 0.5, 0.12). Both edges of the gap belong to the majority spin. The least direct gap within one spin lies at a point near k = (0.43, 0.06, 0). Here k is in the reciprocal axes of the conventional cell.", "The gap in r²SCAN+U+rVV10 may be too narrow, but a U on Mo or W can also open a gap in a crystal that is really a metal."]}, "run_times": {"relaxation_and_ground_state": ["r²SCAN+U+rVV10 single point, 10 runs (14 atoms): from 6 s (72 k-points, spin-polarised, light settings) to 21 s (54 k-points, spin-polarised) on 4 vCPUs, summing to 2.1 min.", "r²SCAN+U+rVV10 single point, 11 runs (spin-polarised): from 8 s (28 atoms, 36 k-points, light settings) to 3.6 min (56 atoms, 128 k-points) on 16 vCPUs, summing to 6.5 min.", "r²SCAN+U+rVV10 search for the lowest filling of the orbitals, 2 runs (14 atoms, 16 k-points, spin-polarised, light settings): 11 to 13 s each on 4 vCPUs (AMD EPYC).", "r²SCAN+U+rVV10 relaxation (14 atoms, 54 k-points, spin-polarised, 9 steps): 25 s on 16 vCPUs (AMD EPYC).", "r²SCAN+U+rVV10 single point with band energies, 3 runs (14 atoms, 512 k-points, spin-polarised): from 12 s (bands at 13 k-points) to 16 s (bands at 69 k-points) on 16 vCPUs (AMD EPYC), summing to 43 s.", "Together these used 2.2 vCPU-hours."]}}